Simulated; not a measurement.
{"formula": "ScCrO3", "space_group": "Pnma", "property": "magnetic ordering temperature, exchange couplings and magnons", "method": {"name": "r²SCAN+U (U = 1 eV on Cr) fit to collinear orders' energies, with a classical Monte Carlo", "program": "The DFT code and UppASD 6.0.2", "known_error": "On oxides and fluorides with a U it was mostly too low, and came within a quarter of the measured ordering temperature for 7 of 9 in our first test but only 1 of 11 in a second, where it gave 0.1 to 2 times the measured one, and it was far too high for a ferromagnetic iodide."}, "notes": ["The couplings are from the energies of collinear orders, with the relaxed crystal held. 20 runs were made, in cells of up to 40 atoms. The k-meshes have 27 to 54 points.", "The magnons are from linear spin-wave theory without anisotropy.", "The Curie–Weiss temperature is much rougher than an ordering temperature, and can have the wrong sign where couplings compete.", "A coupling's neighbours are the number of such pairs that an atom of its first site has, on average.", "With the same couplings, quantum spins S would have mean-field and Curie–Weiss temperatures (S + 1)/S times as large as these classical ones.", "With a U the couplings and magnons may still be too strong. Classical spins order too low, which can hide that in the temperature.", "The remaining notes are on the crystal's structure and ground state.", "In our tests on oxides, the gap in r²SCAN with a U missed measured ones by 0.5 eV on average, and was about as often too wide as too narrow.", "r²SCAN+U can choose the wrong magnetic order, or give one to a crystal that really has none."], "structure": {"cell": {"a": 5.359, "b": 7.403, "c": 5.025}, "sites": [["Sc", "4c", 0.0717, 0.25, 0.4749], ["Cr", "4a", 0, 0, 0], ["O", "4c", 0.4395, 0.25, 0.6387], ["O", "8d", 0.191, 0.57, 0.6846]], "relaxed_in": "r²SCAN+U (U = 1 eV on Cr)", "starting_structure": "a calculated one from the Materials Project"}, "values": {"neel_temperature_K": 49, "mean_field_temperature_K": 70, "curie_weiss_temperature_K": -47, "model_keeps_the_order": true, "magnon_bandwidth_meV": 14, "fastest_magnon_speed_km_per_s": 3.9, "slowest_magnon_speed_km_per_s": 2.8, "mean_spins_with_what_they_induce_μB": {"Cr": 3.0}, "chief_couplings": [{"pair": "Cr–Cr", "distance_Å": 3.67, "neighbours": 4, "spins": "opposed", "J_meV": -3.69}, {"pair": "Cr–Cr", "distance_Å": 3.7, "neighbours": 2, "spins": "parallel", "J_meV": 1.51}, {"pair": "Cr–Cr", "distance_Å": 5.03, "neighbours": 2, "spins": "parallel", "J_meV": 0.11}, {"pair": "Cr–Cr", "distance_Å": 5.21, "neighbours": 4, "spins": "opposed", "J_meV": -0.1}, {"pair": "Cr–Cr", "distance_Å": 5.21, "neighbours": 4, "spins": "opposed", "J_meV": 0.02}, {"pair": "Cr–Cr", "distance_Å": 5.36, "neighbours": 2, "spins": "parallel", "J_meV": -0.11}, {"pair": "Cr–Cr", "distance_Å": 6.24, "neighbours": 4, "spins": "parallel", "J_meV": -0.02}, {"pair": "Cr–Cr", "distance_Å": 7.35, "neighbours": 2, "spins": "parallel", "J_meV": -0.06}, {"pair": "Cr–Cr", "distance_Å": 7.4, "neighbours": 2, "spins": "parallel", "J_meV": 0.06}]}, "measured": ["The measured magnetic order is antiferromagnetic, in a C-type pattern, at 1.5 K, on a powder (Ding et al., arXiv:1702.04523, 2017).", "The measured Néel temperature is 73 K, by magnetic susceptibility and heat capacity (quoted by Ding et al., arXiv:1702.04523, 2017).", "A real order can be non-collinear, or repeat over a longer distance than any of the few arrangements that are calculated."], "ground_state": {"method": "r²SCAN+U", "program": "dft", "energy_above_hull_meV_per_atom": 23, "magnetic_order": "antiferromagnetic"}, "notes_on_the_results": {"notes": ["They are fitted to E = −Σ J e·e over pairs of unit vectors, so a positive J favours parallel spins. There are 10 couplings, out to 7.4 Å, which take in those of longer bonds. Of the couplings, 1 is too small to tell from none, and taken as none. The fit has no separate term for one bond within that reach. The fit misses the energies by 0.02 meV per spin, where those energies span 18 meV per spin.", "All of one atom's couplings add up to: Cr +18.0 meV. In such a sum each counts as positive where it favours this order. In the model, parallel spins lie 15 meV per spin above this order, with the structure held.", "In the model this order is stable against every small turn, so no spiral, canting or other order lies lower."]}, "run_times": {"this_property": ["r²SCAN+U single point, 4 runs (20 atoms, 54 k-points, spin-polarised): 20 to 26 s each on 4 vCPUs (AMD EPYC), summing to 92 s.", "r²SCAN+U single point, 16 runs (40 atoms, spin-polarised): from 22 s (3×3×3 k-mesh) to 49 s (45 k-points) on 16 vCPUs, summing to 9.0 min.", "UppASD, classical Heisenberg Monte Carlo temperature scan with the model's ground state and spin waves (4 spins and 52 couplings per cell, supercells of some thousands of spins): 17 s on 16 vCPUs (Intel Xeon).", "Together these used 2.6 vCPU-hours."]}}